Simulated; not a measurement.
{"formula": "FeCo2Rh9", "space_group": "P4/mmm", "property": "magnetic ground state among collinear orders", "method": {"name": "r²SCAN", "program": "dft", "known_error": "On metals of V to Ni other than oxides and halides in our tests, it told rightly whether a magnet has a net moment or is an antiferromagnet in 82 of 96, made strong magnets' net moments 14% too large on average, and gave moments to 13 of 22 that have no magnetic order. Its competing phases and elements may have used any of our builds. Put on one zero, their energies agreed within 0.13 meV per atom in nine of ten, but about one magnetic run in fifty ended in another state."}, "notes": ["The moments are spins alone, and a site's is that within a sphere whose radius is about 0.4 of its atom's shortest bond.", "A label such as Rh1 counts that element's sites, in the structure's order.", "Moments that are too large can reverse the polarisation's sign, as they do in iron.", "r²SCAN puts the magnetic metals Cr, Fe and Co too low in energy beside many of their compounds, so one that has been made can seem unstable, most of all where that element is among its competing phases.", "In our tests r²SCAN made most magnetic metals' net moments too large, a few by over half. A weak moment can be several times too large, and even a large one may not be real."], "caution": "Some of these results are doubtful; see the notes after them.", "structure": {"cell": {"a": 3.765, "c": 11.309}, "sites": [["Fe", "1a", 0, 0, 0], ["Co", "2g", 0, 0, 0.3336], ["Rh", "1c", 0.5, 0.5, 0], ["Rh", "2e", 0, 0.5, 0.5], ["Rh", "2h", 0.5, 0.5, 0.3338], ["Rh", "4i", 0, 0.5, 0.1688]], "relaxed_in": "r²SCAN", "starting_structure": "a calculated one from the Alexandria database"}, "values": {"magnetic_order": "ferromagnetic", "kind_of_order_is_decided_in_this_method": true, "net_moment_μB_per_formula_unit": 12.01, "magnetisation_T": 0.87, "site_moments_μB": {"Fe": 3.39, "Co": 2.32, "Rh1": 0.45, "Rh2": 0.56, "Rh3": 0.52, "Rh4": 0.47}, "spin_polarisation_at_fermi_level_percent": -30, "list_of_orders": [{"order": "parallel spins", "energy_meV_per_magnetic_atom": 0}, {"order": "Co opposed to Fe (spins opposed in none of the Fe–Fe pairs at 3.76 Å, none of the Co–Co pairs at 3.76 Å and all of the Co–Fe pairs at 3.78 Å)", "energy_meV_per_magnetic_atom": 34}, {"order": "spins opposed in none of the Fe–Fe pairs at 3.76 Å, 1/5 of the Co–Co pairs at 3.76 Å and none of the Co–Fe pairs at 3.78 Å", "energy_meV_per_magnetic_atom": 41}, {"order": "spins opposed in all of the Fe–Fe pairs at 3.76 Å, 4/5 of the Co–Co pairs at 3.76 Å and none of the Co–Fe pairs at 3.78 Å", "energy_meV_per_magnetic_atom": 61}]}, "ground_state": {"method": "r²SCAN", "program": "dft", "energy_above_hull_meV_per_atom": 32}, "notes_on_the_results": {"notes": ["By their coarse meshes of k-points, the list's energies can be several meV off.", "The polarisation is averaged over about 0.1 eV, and is negative since it favours the minority spin.", "This is the lowest state found from 15 collinear starts. The list's distances and energies, per Fe or Co atom, are from rougher runs with fewer k-points, on the structure relaxed from parallel spins. With the two compared states relaxed and with the full k-points, the best other state lies 30 meV per Fe or Co atom higher. The list leaves out further states, from +43 up."]}}